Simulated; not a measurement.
{"formula": "Sr6Sn2N", "space_group": "P-3m1", "property": "orbital make-up of the electronic states", "method": {"name": "r²SCAN, with Löwdin's projections of the states", "program": "our DFT code", "known_error": "In our tests on 61 crystals, our DFT code and VASP agreed within 0.05 eV on a centre and 1 point on a share nine times in ten, but another choice of orbitals often changes a share by 10 to 60% of itself, and typically moves a centre by 0.1 eV, or by 0.3 for an early metal's d and 0.7 for a metal's p."}, "notes": ["Our DFT code projects the states on free atoms' orbitals, made orthogonal by Löwdin's method, and our own script averages over energy, so counts and shares are approximate.", "A shell's centre is the mean energy of the middle 80% of its filled states, over all its element's atoms, and its marks are the means around their 10% and 90% points. Its count includes its share of the bonds, so a formally empty shell has one too.", "What a shell has below the lowest energy that is counted, as in the 2s bands of N, O and F, is left out, so its count can be short.", "Energies are from the valence-band top, and states are counted down to −12 eV, or −17 for Sn 5s. A shell may have gaps between its marks, so its centre is a mean and needn't be a level. Weight in a distant band can pull a mark far out, and the centre too.", "The shares of the highest filled and the lowest empty state are means over any states that are degenerate with them. Those within 0.3 eV can differ, since a flatter band nearby can outweigh that state.", "The rest of the states lies in shells that aren't named, such as most elements' outer s, or in no orbital, as between the atoms. Most metals' empty p shells aren't projected on, so their neighbours' counts and shares take in part of that weight.", "The empty d shell of Sr is projected on for the shares, and not for the counts.", "The d shell of Sr is wide enough to take in part of the neighbours' states, so its weight in the filled states can be too high.", "These states are calculated without spin–orbit coupling, which would split Sn 5p.", "The remaining notes are on the crystal's structure and ground state.", "r²SCAN can choose the wrong magnetic order, or give one to a crystal that really has none."], "caution": "The crystal's structure or ground state is in some doubt; see the notes after the results.", "structure": {"cell": {"a": 7.426, "c": 6.094}, "sites": [["Sr", "6i", 0.1662, 0.8338, 0.2313], ["Sn", "2d", "1/3", "2/3", 0.75], ["N", "1a", 0, 0, 0]], "relaxed_in": "r²SCAN", "starting_structure": "a calculated one from the Alexandria database"}, "values": {"filled_shells": {"Sn 5s": {"electrons_per_atom": 1.7, "centre_eV": -6.44, "lower_mark_eV": -6.7, "upper_mark_eV": -5.5}, "Sn 5p": {"electrons_per_atom": 4.4, "centre_eV": -1.01, "lower_mark_eV": -2.1, "upper_mark_eV": -0.5}, "N 2p": {"electrons_per_atom": 4.9, "centre_eV": -2.09, "lower_mark_eV": -2.5, "upper_mark_eV": -1.2}}, "shares_within_0.3_eV_of_the_valence_band_top_percent": {"Sn 5p": 45, "Sr 4d": 37, "N 2p": 4, "the rest": 14}, "shares_within_0.3_eV_of_the_conduction_band_bottom_percent": {"Sr 4d": 68, "Sn 5p": 9, "N 2p": 2, "Sn 5s": 1, "the rest": 20}, "shares_of_the_highest_filled_state_percent": {"Sn 5p": 56, "Sr 4d": 23, "N 2p": 2, "the rest": 18}, "shares_of_the_lowest_empty_state_percent": {"Sr 4d": 37, "Sn 5s": 14, "Sn 5p": 10, "the rest": 39}, "other_spins_edge_below_the_valence_band_top_eV": 0.27, "other_spins_edge_above_the_conduction_band_bottom_eV": 0.07, "top_and_bottom_have_opposite_spins": true}, "ground_state": {"method": "r²SCAN", "program": "our DFT code", "energy_above_hull_meV_per_atom": 34, "magnetic_order": "ferromagnetic", "kind_of_order_is_decided_in_this_method": false}, "notes_on_the_results": {"notes": ["The remaining notes are on the crystal's structure and ground state.", "The crystal lies 34 meV per atom above another structure of this formula, one from Alexandria in space group Fm-3m.", "The magnetic order is undecided, since a rougher run with opposed spins, which are slight within the atomic spheres, ended near or below parallel spins and wasn't followed up.", "In r²SCAN, a gap as narrow as this crystal's is often half the real one, or less."]}, "run_times": {"this_property": ["Our DFT code, r²SCAN single point with density of states, 2 runs (9 atoms, 5×5×5 k-mesh, 9×9×9 k-mesh for the density of states, spin-polarised): 57 to 99 s each on 16 vCPUs (Intel Xeon).", "Of these, the runs added for the analysis of the shells (methods run: r²SCAN) used 26 vCPU-minutes.", "Of these, the runs added for the analysis of the band edges (methods run: r²SCAN) used 15 vCPU-minutes.", "A calculation may also rest on runs that weren't added for it."]}}